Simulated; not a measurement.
{"step": "AlH(acac)* → Al(acac)* + H*", "abbreviations": {"acac": "acetylacetonate, C5H7O2"}, "face": "IrAl(110)", "about": "Part of a network of reactions for the thermal atomic layer deposition of IrAl on itself. The slab was cut from the crystal at rev-vdW-DF2's lattice (a = 3.006 Å), and is 6.5 Å thick, with its lowest 50% of atoms held and Al and Ir outermost. In rev-vdW-DF2 it had the lowest surface energy, by only 1 to 3%, of 8 endings of 5 low-index faces that aren't polar, each in its smallest cell, at chemical potentials midway between those of the film's equilibria with its two neighbouring solids. In rev-vdW-DF2's tests of this slab with Cl, CO and an adatom, a finer k-mesh than the energies' moved an energy of adsorption by up to 0.04 eV (2.2%), a wider cell (where the site was the same) by 0.02 eV (1.0%), and more held layers by 0.08 eV (4.1%), where the percentages are of those energies' mean size.", "method": "Plane-wave PAW DFT in our DFT code. rev-vdW-DF2 made the structures and vibrations, from starts that learned potentials proposed, and r²SCAN+rVV10, optB88-vdW and RPBE are single points on those structures. optB88-vdW is close kin to rev-vdW-DF2, so their agreement shows little, and RPBE has no dispersion, so it binds large fragments too weakly. A star marks what is adsorbed. Each fragment is alone in its cell on a clean face, where a film that grows is crowded and rough. Energies are electronic, with no zero-point energy unless they say so. The slab is Al32Ir32, with its lowest 32 atoms held, in a cell of 1.02 nm² by 27.5 Å, with a dipole correction. Its k-mesh is 2×2 shifted for structures and 3×3 for energies, which are extrapolated from a Gaussian smearing of 0.2 eV. Each energy had a search for lower electronic states. rev-vdW-DF2's also tested for a magnet, and the other methods have spin only where it found one. Wavenumbers are with the slab held still, so by the reduced mass the stretch of a bond to one of its atoms is too low, by up to about half where that atom is much the lighter. Reactants and products are each at their lowest found, and apart, from runs that aren't among those timed here. Atoms count as bonded within 1.22 times the sum of their covalent radii plus 0.1 Å, and hollows of different stacking aren't told apart.", "search": "The learned potential PET-MAD began 18 scans and 40 guesses with the bonds half made, and refined the lowest, which it also tried at 24 other places. Another learned potential climbed from 32 copies of the lowest tops. DFT tried 3 of the lowest paths, and a lower one may exist. Moves between sites and conformers are taken to be faster than the step. One calculator jumped between all these structures, which is the likely cause of any warning on its trajectory's energy.", "known_errors": ["Against 15 barriers of small molecules on Ru, Rh, Ir and NiAl, derived from measurements (three are those of functionals that match molecular beams, one of them RPBE), the mean absolute error was 0.41 eV (46% of the mean size) in rev-vdW-DF2, 0.50 (55%) in r²SCAN+rVV10, 0.35 (39%) in optB88-vdW and 0.16 (18%) in RPBE. On average rev-vdW-DF2 put the 7 from the gas 0.56 eV (77%) too low, the 5 splittings on the surface 0.29 eV (31%) too low and the 3 recombinations 0.28 eV (22%) too high. In rev-vdW-DF2, 29 differences between them of over 0.2 eV (0.87 on average) were 58% off, and 86% had the right sign. So rev-vdW-DF2 missed our pass mark (0.2 eV and 25%, with differences under 50% off and 85% right in sign). RPBE met it. Trends between faces are barely tested. No measured case had a halogen, a precursor or a large ligand, or was on Mo or a silicide.", "In all 26 whole reactions that were checked against tabulated enthalpies (of metal halides, carbonyls and RuO₄), all four methods put the way from the gaseous precursor to the film too far uphill, by a mean 1.6 to 1.9 eV a molecule (47% to 57% of the mean size). Their spread doesn't show this error, and how it's shared among the steps is unknown.", "A random 162 steps were searched again on PET-MAD alone, about three times as hard and from another seed. In rev-vdW-DF2 its top was over 0.1 eV lower (about 14% of a typical barrier) in 24, and that much higher in 11. Only 10 of the lower ones were converged saddles that lead to the products, and those were at most 0.5 eV lower.", "As a test of the program alone, VASP made r²SCAN+rVV10 single points on the same structures for 1099 steps of smaller fragments without spin. Its barriers differed from our DFT code's by a mean 0.004 eV (0.6% of their mean size), and by at most 0.03."], "outcome": "The top is a saddle that was converged on DFT's forces, with a negative curvature along its mode. DFT relaxations from its two sides gave the structures before and after it. Those could stop at 0.05 eV/Å, so either may be a shelf and no true minimum. The Al–H distance is already 2.13 Å in the minimum before this saddle, as such a bond is stretched in the reactant too.", "top_above_the_reactants_eV": {"rev-vdW-DF2": 0.18, "r²SCAN+rVV10": 0.21, "optB88-vdW": 0.21, "RPBE": 0.21, "range": "0.03 eV, 15% of their mean size (0.03 eV without RPBE)"}, "reaction_energy_eV": {"rev-vdW-DF2": -0.04, "r²SCAN+rVV10": 0.0, "optB88-vdW": -0.04, "RPBE": -0.04, "range": "0.04 eV, of values near zero (0.04 eV without RPBE)", "signs": "too near zero to tell"}, "rates": {"about": "By transition-state theory, at kT/h over the highest in free energy of the top and the two sides, with no tunnelling, diffusion or count of equivalent paths. Where two fragments meet, a constant is per site, and is to be multiplied by both coverages. The adsorbate's atoms vibrate harmonically on a rigid slab, with imaginary modes and those under 50 cm⁻¹ raised to that, which understates the entropy of what is loosely bound.", "°C": [200, 300, 400], "forward": {"rev-vdW-DF2_zero_point_change_to_the_top_eV": -0.08, "rev-vdW-DF2_prefactor_over_the_top_at_300_°C_per_s": "1.1e+13", "log10_rate_constant_per_s": {"rev-vdW-DF2": [11.9, 12.1, 12.3], "r²SCAN+rVV10": [11.6, 11.9, 12.1], "optB88-vdW": [11.6, 11.9, 12.1], "RPBE": [11.5, 11.8, 12.1], "range": [0.4, 0.3, 0.2], "range_without_RPBE": [0.3, 0.2, 0.2]}}, "backward": {"rev-vdW-DF2_zero_point_change_to_the_top_eV": -0.06, "rev-vdW-DF2_prefactor_over_the_top_at_300_°C_per_s": "4.8e+12", "log10_rate_constant_per_s": {"rev-vdW-DF2": [10.9, 11.2, 11.5], "r²SCAN+rVV10": [11.0, 11.4, 11.6], "optB88-vdW": [10.6, 11.0, 11.3], "RPBE": [10.5, 11.0, 11.2], "range": [0.5, 0.4, 0.4], "range_without_RPBE": [0.4, 0.4, 0.3]}}}, "in_rev-vdW-DF2": {"apart": {"AlH(acac)*": "Al to 2 Al and 2 Ir; H to 1 Ir", "Al(acac)*": "Al to 2 Al and 2 Ir", "H*": "H to 1 Ir"}, "along_the_path": {"before": {"eV_against_the_top_on_the_structures_mesh": -0.21, "parting_Al1–H16_Å": 2.13, "bonded": "Al to 2 Al and 2 Ir; H to 1 Ir"}, "top": {"eV_against_the_top_on_the_structures_mesh": 0.0, "parting_Al1–H16_Å": 3.02, "bonded": "Al to 2 Al and 2 Ir; H to 1 Ir"}, "after": {"eV_against_the_top_on_the_structures_mesh": 0.0, "parting_Al1–H16_Å": 3.18, "bonded": "Al to 2 Al and 2 Ir; H to 2 Ir"}}, "at_the_top": {"bonds_to_the_slab_Å": {"Al1–Ir(s)": [2.43, 2.53], "Al1–Al(s)": [2.92, 2.94], "H16–Ir(s)": [1.72]}, "own_bonds_Å": {"C2–C6": 1.49, "Al1–O7": 1.83, "C6–O7": 1.3, "C6–C8": 1.4, "C8–C10": 1.4, "C10–C11": 1.49, "Al1–O15": 1.83, "C10–O15": 1.3}, "bader_charge_e": 1.11, "bader_charges_e": {"Al1": 2.19, "C2": 0.02, "C6": 0.73, "O7": -1.31, "C8": -0.04, "C10": 0.73, "C11": 0.01, "O15": -1.31}, "work_function_eV": {"clean": 5.22, "with_it": 3.6}, "d_band_centre_of_the_bonded_atoms_when_clean_eV": -1.69, "largest_move_of_a_slab_atom_Å": 0.15, "wavenumbers_cm-1": "288i 16 28 40 93 98 123 137 157 164 173 196 237 266 369 396 410 539 544 608 644 693 785 934 937 1003 1008 1015 1018 1170 1283 1340 1347 1359 1411 1413 1427 1429 1515 1521 1522 2925 2935 2994 2998 3051 3055 3120", "structure_Å": "Al1 0.00 0.00 1.85; C2 1.03 -2.77 4.64; H3 2.03 -2.41 4.93; H4 0.52 -3.21 5.51; H5 1.19 -3.55 3.88; C6 0.25 -1.66 4.02; O7 0.88 -0.99 3.11; C8 -1.07 -1.38 4.40; H9 -1.54 -2.02 5.15; C10 -1.80 -0.29 3.90; C11 -3.19 0.01 4.36; H12 -3.87 -0.09 3.49; H13 -3.25 1.06 4.67; H14 -3.52 -0.65 5.16; O15 -1.33 0.51 3.00; H16 -1.79 -2.29 1.03; Al(s) -1.83 1.20 -0.09; Al(s) 1.76 -1.34 -0.09; Ir(s) 0.81 1.13 -0.14; Ir(s) -0.92 -1.34 -0.10"}}, "doubts": ["Some of these results are doubtful; see the notes after them."], "notes_on_the_results": {"doubts": ["AlH(acac)* is 0.52 eV higher in rev-vdW-DF2 in the lowest pose found with no bond past the usual limit."]}, "run_times": ["a search for a fragment's poses with the learned potential PET-MAD (80 atoms): 492 s on 16 vCPUs (AMD EPYC).", "a search for a step's saddles with the learned potential PET-MAD (80 atoms): 904 s on 16 vCPUs (AMD EPYC).", "rev-vdW-DF2 search for a saddle and its ends in our DFT code, with the learned potential PET-MAD choosing the steps, 6 runs (80 atoms): 106 to 2,308 s each on 16 vCPUs (AMD EPYC, Intel Xeon).", "rev-vdW-DF2 relaxation of a slab in our DFT code (64 atoms): 18 s on 16 vCPUs (AMD EPYC).", "rev-vdW-DF2 single point on a slab in our DFT code, with a search for lower electronic states, 3 runs (64 to 80 atoms): 29 to 277 s each on 16 vCPUs (AMD EPYC).", "r²SCAN+rVV10 single point on a slab in our DFT code, with a search for lower electronic states, 2 runs (64 to 80 atoms): 106 to 165 s each on 16 vCPUs (AMD EPYC, Intel Xeon).", "optB88-vdW single point on a slab in our DFT code, with a search for lower electronic states, 2 runs (64 to 80 atoms): 46 to 51 s each on 16 vCPUs (AMD EPYC).", "RPBE single point on a slab in our DFT code, with a search for lower electronic states, 2 runs (64 to 80 atoms): 35 to 41 s each on 16 vCPUs (AMD EPYC).", "searches for saddles and their ends with a learned potential, and not DFT (80 atoms): 8 s on one shared H100.", "rev-vdW-DF2 force constants of an adsorbate by finite differences in our DFT code, 3 runs (80 atoms): 384 to 455 s each on 16 vCPUs (AMD EPYC)."]}